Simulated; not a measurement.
{"formula": "Tl", "space_group": "P6_3/mmc", "property": "relaxed structure and ground state", "method": {"name": "PBE0", "program": "dft", "in_general": "The crystal is relaxed with density functional theory in a plane-wave PAW code, using PBE0, a hybrid functional with a quarter of exact exchange, with spin. DFT starts from a learned potential's guess (PET-MAD or PET-OMat) where that lies near the starting structure, and from the starting structure too where the guess goes far. A few collinear magnetic orders are tried wherever a moment survives, and the relaxation keeps the starting symmetry unless such an order lowers it. All this is at 0 K, for perfectly ordered crystals, without zero-point energy, spin–orbit coupling, a Hubbard U or long-range dispersion forces. Here r²SCAN relaxes each crystal first and searches its magnetic orders. PBE0 then relaxes it again on a coarser k-mesh, and its energy is corrected to the usual mesh by the change that r²SCAN shows between the two. In HSE06, where we tested it, that leaves an error of about 2 meV per atom in an insulator, and up to 20 in a metal. Where both functionals give a crystal no moments and a gap of over 0.15 eV, and r²SCAN shows that the coarser mesh displaces its structure, that is corrected in the same way."}, "notes": ["PBE0 began from r²SCAN's result, and ran on a coarser k-mesh. Its energy is corrected to the usual mesh by the change that r²SCAN shows between the two, which in a metal leaves it uncertain by 5 to 20 meV per atom."], "values": {"volume_Å3_per_atom": 30.04, "density_g_per_cm3": 11.3, "formation_energy_eV_per_atom": 0.0, "band_gap_eV": 0.0, "magnetic_order": "none"}, "structure": {"cell": {"a": 3.552, "c": 5.499}, "sites": [["Tl", "2c", "1/3", "2/3", 0.25]], "relaxed_in": "PBE0", "starting_structure": "a measured one from the Crystallography Open Database", "before_relaxation": {"space_group": "P6_3/mmc", "cell": {"a": 3.456, "c": 5.525}, "sites": [["Tl", "2c", "1/3", "2/3", 0.25]]}}, "measured": ["Measured at 297 K: a = 3.456 Å and c = 5.525 Å (Wyckoff, Crystal Structures, volume 1, 1963; COD 9008519). The relaxed volume is 5.1% larger."], "notes_on_the_results": {"notes": ["Relaxed Tl: space group P6_3/mmc, 2 atoms in the primitive cell, 30.04 Å³ per atom, 11.30 g/cm³", "Neighbours: Tl has 12 Tl (6 at 3.43 and 6 at 3.55 Å) [anticuboctahedron].", "Formation energy: 0.000 eV per atom, from hcp Tl (space group P6_3/mmc).", "Magnetism: no moments.", "r²SCAN had relaxed the crystal to 30.10 Å³ per atom.", "Band gap (PBE0): none, so it is a metal."]}, "run_times": {"this_calculation": ["r²SCAN single point, 3 runs (2 atoms): from 4 s (847 k-points) to 10 s (4,332 k-points) on 4 vCPUs, summing to 19 s.", "r²SCAN relaxation, 2 runs (2 atoms, 6 steps): 13 s (1,764 k-points) and 18 s (4,332 k-points) on 4 vCPUs.", "PBE0 relaxation (2 atoms, 847 k-points, 4 steps): 1.9 min on 16 vCPUs (AMD EPYC).", "Together these used 33 vCPU-minutes."]}}